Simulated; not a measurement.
{"formula": "Ni2PdBi4", "space_group": "C2/m", "property": "orbital make-up of the electronic states", "method": {"name": "r²SCAN, with Löwdin's projections of the states", "program": "our DFT code", "known_error": "In our tests on 61 crystals, our DFT code and VASP agreed within 0.05 eV on a centre and 1 point on a share nine times in ten, but another choice of orbitals often changes a share by 10 to 60% of itself, and typically moves a centre by 0.1 eV, or by 0.3 for an early metal's d and 0.7 for a metal's p."}, "notes": ["Our DFT code projects the states on free atoms' orbitals, made orthogonal by Löwdin's method, and our own script averages over energy, so counts and shares are approximate.", "A shell's centre is the mean energy of the middle 80% of its filled states, over all its element's atoms, and its marks are the means around their 10% and 90% points. Its count includes its share of the bonds, so a formally empty shell has one too.", "Energies are from the Fermi level, and states are counted down to −12 eV, or −17 for Bi 6s and Bi 6p. A shell may have gaps between its marks, so its centre is a mean and needn't be a level. Weight in a distant band can pull a mark far out, and the centre too.", "Densities of states are of both spins, and are converged to about 5%, except beside narrow peaks and in dips. Those at the Fermi level are averaged over about 0.1 eV, so beside a steep edge they take in its tail.", "The rest of the states lies in shells that aren't named, such as most elements' outer s, or in no orbital, as between the atoms. Most metals' empty p shells aren't projected on, so their neighbours' counts and shares take in part of that weight.", "These states are calculated without spin–orbit coupling, which would split Bi 6p."], "values": {"filled_shells": {"Ni 3d": {"electrons_per_atom": 8.9, "centre_eV": -1.83, "lower_mark_eV": -3.1, "upper_mark_eV": -0.9}, "Pd 4d": {"electrons_per_atom": 9.3, "centre_eV": -3.29, "lower_mark_eV": -4.6, "upper_mark_eV": -1.7}, "Bi 6s": {"electrons_per_atom": 1.8, "centre_eV": -11.05, "lower_mark_eV": -12.5, "upper_mark_eV": -6.2}, "Bi 6p": {"electrons_per_atom": 3.2, "centre_eV": -3.09, "lower_mark_eV": -5.8, "upper_mark_eV": -0.7}}, "states_at_the_fermi_level_per_eV_per_atom": 0.44, "mean_states_per_eV_per_atom_in_ranges_from_the_fermi_level": {"−1.5 to 0 eV": 0.84, "−0.3 to 0 eV": 0.5, "0 to 0.3 eV": 0.45, "0 to 1.5 eV": 0.41}, "shares_at_the_fermi_level_percent": {"Bi 6p": 54, "Ni 3d": 26, "Pd 4d": 9, "Bi 6s": 5, "the rest": 6}, "states_at_the_fermi_level_per_eV_per_atom_of_its_element": {"Ni 3d": 0.4, "Pd 4d": 0.27, "Bi 6s": 0.039, "Bi 6p": 0.42}}, "structure": {"cell": {"a": 13.1, "b": 4.089, "c": 7.004, "beta": 121.25}, "sites": [["Ni", "4i", 0.2486, 0, 0.2549], ["Pd", "2a", 0, 0, 0], ["Bi", "4i", 0.1362, 0, 0.4801], ["Bi", "4i", 0.3642, 0, 0.0356]], "relaxed_in": "r²SCAN", "starting_structure": "a calculated one from the Alexandria database"}, "ground_state": {"method": "r²SCAN", "program": "our DFT code", "energy_above_hull_meV_per_atom": 18, "magnetic_order": "none"}, "notes_on_the_results": {"notes": ["Within 1.5 eV of the Fermi level the density of states, per eV and atom and averaged over about 0.1 eV, is highest (1.98) at the lower end of that range. Within 1.5 eV of the Fermi level it is lowest (0.37) at +1.00 eV.", "The remaining notes are on the crystal's structure and ground state.", "Spin–orbit coupling takes the ground state's density of states at the Fermi level from 0.44 to 0.53 per eV per atom."]}, "run_times": {"this_property": ["Our DFT code, r²SCAN single point with density of states (7 atoms, 10×10×10 k-mesh, 19×19×19 k-mesh for the density of states): 98 s on 16 vCPUs (AMD EPYC)."]}}